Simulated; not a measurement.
{"formula": "Ti2AlN", "space_group": "P6_3/mmc", "property": "relaxed structure and ground state", "method": {"name": "SCAN", "program": "VASP 6.6.1", "in_general": "The crystal is relaxed with density functional theory in VASP, a plane-wave PAW code, using SCAN, a meta-GGA functional, with spin. DFT starts from a learned potential's guess (PET-MAD or PET-OMat) where that lies near the starting structure, and from the starting structure too where the guess goes far. A few collinear magnetic orders are tried wherever a moment survives, and the relaxation keeps the starting symmetry unless such an order lowers it. All this is at 0 K, for perfectly ordered crystals, without zero-point energy, spin–orbit coupling, a Hubbard U or long-range dispersion forces. VASP gives the energies, forces and stresses, and our own optimiser moves the atoms and the cell, with the stress corrected for the finite cutoff."}, "structure": {"cell": {"a": 2.974, "c": 13.574}, "sites": [["Ti", "4f", "1/3", "2/3", 0.5856], ["Al", "2c", "1/3", "2/3", 0.25], ["N", "2a", 0, 0, 0]], "relaxed_in": "SCAN", "starting_structure": "a calculated one from the Materials Project", "before_relaxation": {"space_group": "P6_3/mmc", "cell": {"a": 2.98, "c": 13.624}, "sites": [["Ti", "4f", "1/3", "2/3", 0.5858], ["Al", "2c", "1/3", "2/3", 0.25], ["N", "2a", 0, 0, 0]]}}, "values": {"volume_Å3_per_atom": 13.0, "density_g_per_cm3": 4.37, "formation_energy_eV_per_atom": -1.309, "band_gap_eV": 0.0, "magnetic_order": "none"}, "notes_on_the_results": {"notes": ["Relaxed Ti₂AlN: space group P6_3/mmc, 8 atoms in the primitive cell, 13.00 Å³ per atom, 4.37 g/cm³", "Neighbours: Ti has 3 N at 2.07 Å, 3 Al at 2.82 Å and 9 Ti (3 at 2.89 and 6 at 2.97 Å). Al has 6 Ti at 2.82 Å and 6 Al at 2.97 Å [anticuboctahedron]. N has 6 Ti at 2.07 Å [NTi₆ octahedron].", "Formation energy: −1.309 eV per atom, from ω-Ti (space group P6/mmm, ferrimagnetic in SCAN, unlike the real metal; SCAN puts this form 27 meV per atom lower than hcp Ti), fcc Al (space group Fm-3m) and N₂ molecules.", "Magnetism: no moments. No lower state came from starting with parallel spins.", "Band gap (SCAN): none, so it is a metal. The density of states at the Fermi level, averaged over about 0.1 eV, is 0.45 per eV per atom."]}, "run_times": {"this_calculation": ["VASP, SCAN single point, 4 runs (8 atoms): from 96 s (363 k-points, light settings) to 4.5 min (363 k-points, spin-polarised, light settings) on 4 vCPUs, summing to 12 min.", "The learned potential PET-OMat, finite-difference Hessian to precondition DFT's relaxation, 2 runs (8 atoms): 10 to 14 s each on 4 vCPUs (AMD EPYC).", "VASP, SCAN relaxation, 2 runs (8 atoms): 3.5 min (507 k-points, 3 steps) and 4.1 min (300 k-points, 4 steps) on 16 vCPUs (AMD EPYC).", "VASP, SCAN single point with band energies (8 atoms, 507 k-points, bands at 108 k-points): 3.7 min on 16 vCPUs (AMD EPYC).", "Together these used 3.8 vCPU-hours."]}}